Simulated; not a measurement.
{"formula": "Ti6ZnAl2", "space_group": "C2/m", "property": "plasma frequency and Fermi velocity", "method": {"name": "r²SCAN", "program": "The DFT code and BoltzTraP2 26.3.1", "known_error": "In our tests on 28 metals, its plasma frequencies missed the measured ones by 13% in the median and were mostly too high, most of all in the magnets Fe and FeSn, at 1.7 and 2.6 times the measured."}, "notes": ["BoltzTraP2 interpolated the bands from 2993 irreducible k-points. The sums over the Fermi surface are at 300 K, without spin–orbit coupling, averaged over magnetic domains. The plasma frequency is Drude's, unscreened. All electrons are taken to have one mean free path λ, which isn't calculated. Correlations that make electrons heavier are left out.", "These are the figures of the magnetic order that is given, and can change much with that order."], "caution": "The crystal's structure or ground state is in some doubt; see the notes after the results.", "values": {"plasma_frequency_eV": 2.08, "rms_fermi_velocity_1e5_m_per_s": 2.24, "resistivity_times_mean_free_path_1e-16_ohm_m2": 27.2, "lowest_plasma_frequency_eV": 1.35, "highest_plasma_frequency_eV": 2.9, "resistivity_times_mean_free_path_along_best_axis_1e-16_ohm_m2": 14.8, "resistivity_times_mean_free_path_along_worst_axis_1e-16_ohm_m2": 61.6}, "structure": {"cell": {"a": 13.857, "b": 3.088, "c": 7.152, "beta": 104.37}, "sites": [["Ti", "4i", 0.2204, 0, 0.3248], ["Ti", "4i", 0.3366, 0, 0.0111], ["Ti", "4i", 0.4463, 0, 0.6855], ["Zn", "2a", 0, 0, 0], ["Al", "4i", 0.1095, 0, 0.6422]], "relaxed_in": "r²SCAN", "starting_structure": "a calculated one from the Alexandria database"}, "ground_state": {"method": "r²SCAN", "program": "dft", "energy_above_hull_meV_per_atom": 62, "magnetic_order": "antiferromagnetic"}, "notes_on_the_results": {"notes": ["The plasma frequency is 2.90 eV along b, 1.66 at 29° from the normal to the ab plane and 1.35 at 5° from [10−1], with a root mean square of 2.08. On their own k-mesh, these sums have 0.55 states per eV and atom at the Fermi level.", "The resistivity times λ is 14.8 × 10⁻¹⁶ Ω m² along b, 37.9 at 28° from the normal to the ab plane and 61.6 at 4° from [10−1], with a harmonic mean of 27.2.", "The remaining notes are on the crystal's structure and ground state.", "Only some starts reach its moments, and DFT often gives such a metal moments that the real one lacks, so this one's may not be real."]}, "run_times": {"this_property": ["r²SCAN single point with band energies, 12 runs (18 atoms, 384 k-points, spin-polarised): from 87 s (bands at 136 k-points) to 2.7 min (bands at 599 k-points) on 16 vCPUs (AMD EPYC), summing to 26 min.", "BoltzTraP2, band interpolation and Boltzmann transport, 4 runs (18 atoms, 20 bands): from 6 s (136 irreducible k-points) to 63 s (2,993 irreducible k-points) on 4 vCPUs (AMD EPYC), summing to 84 s.", "Together these used 6.9 vCPU-hours."]}}